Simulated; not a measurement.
{"formula": "Mg6VO8", "space_group": "Fm-3m", "property": "phonon spectrum", "method": {"name": "harmonic phonons by finite displacements in r²SCAN+U", "program": "Our DFT code for the forces and phonopy 4.13 for the interpolation, with our own scripts for the force constants and sums", "known_error": "In our tests of r²SCAN, 11 of 136 crystals with a measured structure had an imaginary mode, and in 7 crystals whose lowest mode was at 20i to 73i cm⁻¹, VASP's lay within 9 cm⁻¹ of it."}, "notes": ["The force constants are from frozen waves at 5 distinct wavevectors, on a superlattice that is at least 11 Å across.", "Its magnetic state has less symmetry than its space group, as has any distortion that comes with it, which can split modes, and where it makes two kinds of one named point, the softer is listed.", "The LO–TO splitting is from Born charges and ε∞ found by perturbation theory in our DFT code with PBEsol+U, on the crystal as relaxed in PBEsol+U, with a U of 2.4 eV on V, so the longitudinal modes and the highest frequency are less sure than the rest.", "The optical frequencies at Γ are without the shift of the longitudinal modes.", "The zone's boundary is listed only where a wave doubles the cell.", "The dispersion's lines are in the reciprocal axes of the conventional cell, and run from Γ up to the wave that doubles the primitive cell. A point with * is interpolated, which is least sure for the lowest branches, and can make a real mode imaginary. At ζ = 0 the longitudinal modes have their shift for that direction. The moments make some equivalent directions unlike. Each line is only one of those, and its indices don't say which.", "A negative frequency is an imaginary one.", "The remaining notes are on the crystal's structure and ground state.", "r²SCAN+U can choose the wrong magnetic order, or give one to a crystal that really has none.", "A U can give moments to a compound with one d electron that really has none, as it does the metal SrVO₃, and VO₂, whose ions really pair."], "caution": "Some of these results are doubtful; see the notes after them.", "structure": {"cell": {"a": 8.399}, "sites": [["Mg", "24d", 0, 0.25, 0.25], ["V", "4a", 0, 0, 0], ["O", "8c", 0.25, 0.25, 0.25], ["O", "24e", 0.2305, 0, 0]], "relaxed_in": "r²SCAN+U (U = 1 eV on V)", "starting_structure": "a calculated one from the Alexandria database"}, "values": {"has_imaginary_modes": true, "most_imaginary_frequency_cm-1": -283, "most_imaginary_at": "X", "highest_frequency_cm-1": 718, "optical_frequencies_at_gamma_cm-1": [199, 200, 207, 216, 224, 232, 247, 282, 290, 303, 305, 305, 345, 350, 351, 351, 358, 360, 367, 382, 383, 404, 404, 407, 432, 433, 434, 444, 450, 452, 479, 537, 537, 545, 555, 565, 575, 581, 584, 595, 597, 660], "highest_longitudinal_frequency_at_gamma_cm-1": 712, "frequencies_at_zone_boundary_cm-1": {"X": [-283, 182, 184, 191, 192, 233, 238, 243, 261, 278, 304, 306, 308, 326, 351, 355, 361, 371, 375, 376, 384, 393, 397, 400, 401, 413, 422, 428, 435, 440, 455, 456, 461, 492, 503, 508, 516, 517, 519, 599, 609, 615, 621, 631, 666], "L": [-159, 139, 139, 199, 204, 220, 220, 232, 257, 266, 302, 310, 317, 339, 344, 345, 359, 372, 374, 378, 379, 382, 411, 413, 417, 419, 430, 436, 440, 442, 444, 451, 459, 474, 507, 508, 520, 552, 557, 558, 563, 565, 620, 675, 718]}, "dispersion_cm-1": {"(ζ, 0, 0)": {"ζ = 0": [0, 0, 0, 200, 201, 207, 218, 226, 232, 247, 282, 290, 303, 305, 306, 345, 350, 351, 355, 358, 367, 373, 382, 383, 404, 405, 432, 432, 434, 440, 449, 452, 479, 537, 537, 545, 555, 561, 565, 575, 581, 584, 596, 660, 711], "ζ = 1/2*": [43, 116, 116, 181, 207, 215, 217, 225, 243, 279, 295, 301, 311, 315, 329, 346, 353, 353, 365, 366, 384, 386, 409, 411, 413, 418, 430, 434, 442, 445, 448, 460, 479, 489, 512, 524, 532, 533, 544, 559, 590, 607, 614, 668, 692], "ζ = 1": [-109, 184, 185, 191, 197, 219, 246, 257, 257, 273, 306, 312, 332, 338, 345, 356, 358, 365, 371, 375, 383, 387, 390, 393, 401, 421, 425, 442, 457, 457, 458, 469, 471, 502, 506, 506, 512, 516, 529, 578, 604, 606, 626, 630, 671]}, "(ζ, ζ, 0)": {"ζ = 0": [0, 0, 0, 200, 202, 207, 221, 224, 232, 247, 282, 290, 304, 305, 305, 345, 350, 351, 358, 360, 367, 372, 382, 383, 404, 407, 432, 433, 434, 434, 450, 452, 479, 537, 537, 544, 555, 559, 565, 575, 581, 584, 597, 660, 712], "ζ = 1/2*": [-162, 142, 166, 203, 204, 205, 231, 231, 259, 260, 292, 298, 316, 340, 341, 356, 371, 374, 377, 384, 385, 388, 389, 401, 407, 417, 427, 432, 446, 447, 450, 457, 465, 480, 501, 522, 525, 529, 544, 548, 562, 599, 626, 668, 708], "ζ = 1": [-283, 182, 184, 191, 192, 233, 238, 243, 261, 278, 304, 306, 308, 326, 351, 355, 361, 371, 375, 376, 384, 393, 397, 400, 401, 413, 422, 428, 435, 440, 455, 456, 461, 492, 503, 508, 516, 517, 519, 599, 609, 615, 621, 631, 666]}, "(ζ, ζ, ζ)": {"ζ = 0": [0, 0, 0, 200, 201, 207, 219, 224, 232, 247, 283, 290, 303, 305, 305, 345, 350, 351, 356, 360, 367, 373, 382, 383, 404, 407, 432, 433, 433, 438, 450, 452, 479, 537, 537, 544, 554, 557, 565, 575, 581, 589, 597, 660, 711], "ζ = 1/4*": [-63, 89, 112, 154, 200, 209, 217, 224, 252, 254, 288, 297, 304, 320, 334, 353, 358, 365, 366, 378, 379, 383, 385, 397, 402, 410, 426, 431, 437, 439, 449, 457, 482, 491, 519, 536, 540, 545, 551, 554, 585, 590, 612, 666, 715], "ζ = 1/2": [-159, 139, 139, 199, 204, 220, 220, 232, 257, 266, 302, 310, 317, 339, 344, 345, 359, 372, 374, 378, 379, 382, 411, 413, 417, 419, 430, 436, 440, 442, 444, 451, 459, 474, 507, 508, 520, 552, 557, 558, 563, 565, 620, 675, 718]}}, "density_of_states": {"bin_width_cm-1": 40, "percent_of_modes": [0, 0, 1, 2, 3, 9, 4, 8, 7, 15, 13, 9, 7, 8, 4, 3, 3, 2], "percent_imaginary": 2.1}, "mean_frequency_cm-1": null, "zero_point_energy_meV_per_atom": null, "vibrational_entropy_J_per_K_mol_atoms": null, "isochoric_heat_capacity_J_per_K_mol_atoms": null}, "ground_state": {"method": "r²SCAN+U", "program": "our DFT code", "energy_above_hull_meV_per_atom": 25, "magnetic_order": "ferromagnetic", "kind_of_order_is_decided_in_this_method": false}, "notes_on_the_results": {"notes": ["There are imaginary modes at 4 of the 5 wavevectors that were calculated. The lowest calculated mode is 283i cm⁻¹ at X. It has 74% of its kinetic energy on O and 26% on Mg. O moves furthest. So the crystal, as calculated, would distort at 0 K.", "The sums over the modes don't count as values, since they need every mode to be real. With every imaginary mode, which is 2.1% of all, taken as a real one of the same size, the sums over the zone give a mean frequency of 395 cm⁻¹, a zero-point energy of 73.5 meV per atom, and at 298 K an entropy of 14.4 and a heat capacity of 18.4 J/(K·mol of atoms).", "The forces are those of its calculated ferromagnetic order at 0 K.", "Its d or f orbitals are ordered, and how its modes split depends on which of their states the search found.", "The remaining notes are on the crystal's structure and ground state.", "The magnetic order is undecided, since the lowest states are too close to rank with confidence.", "The gap depends on the order: in r²SCAN+U and on the same k-points, another state, with opposed spins and no net moment, has a gap that is 0.26 eV wider."]}, "run_times": {"this_property": ["Our DFT code, r²SCAN+U single point (15 atoms, 6×6×6 k-mesh, spin-polarised): 26 s on 4 vCPUs (AMD EPYC).", "Our DFT code, r²SCAN+U single point, 69 runs (spin-polarised): from 31 s (15 atoms, 6×6×6 k-mesh) to 2.3 min (30 atoms, 108 k-points) on 16 vCPUs (AMD EPYC), summing to 78 min.", "Our DFT code, PBEsol+U single point, 4 runs (15 atoms, spin-polarised): from 7 s (48 k-points, light settings) to 11 s (72 k-points) on 4 vCPUs (AMD EPYC), summing to 37 s.", "Our DFT code, PBEsol+U search for the lowest filling of the orbitals, 2 runs (15 atoms, 16 k-points, spin-polarised, light settings): 4 to 41 s each on 4 vCPUs (AMD EPYC).", "Our DFT code, PBEsol+U relaxation (15 atoms, 72 k-points, spin-polarised, 6 steps): 19 s on 4 vCPUs (AMD EPYC).", "Our DFT code, PBEsol+U relaxation (15 atoms, 245 k-points, spin-polarised, 2 steps): 9 s on 16 vCPUs (AMD EPYC).", "Our DFT code, PBEsol+U single point with band energies (15 atoms, 245 k-points, bands at 94 k-points, spin-polarised): 9 s on 16 vCPUs (AMD EPYC).", "Our DFT code, PBEsol+U single point with band energies, 2 runs (15 atoms, 245 k-points, spin-polarised): 18 s (bands at 14 k-points) and 19 s (bands at 15 k-points) on 4 vCPUs (AMD EPYC).", "Our DFT code, PBEsol+U DFPT permittivity and Born charges with their ground state (15 atoms, 144 k-points, spin-polarised): 2.9 min on 16 vCPUs (AMD EPYC).", "phonopy, phonon spectrum and thermal properties from given force constants (15 atoms): 10 s on 4 vCPUs (AMD EPYC).", "phonopy, phonon density of states from given force constants (15 atoms): 6 s on 4 vCPUs (AMD EPYC).", "phonopy, phonon dispersion from given force constants (15 atoms): 2 s on 4 vCPUs (AMD EPYC).", "Together these used 22 vCPU-hours."]}}